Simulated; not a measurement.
{"formula": "La8CoAu2", "space_group": "C2/m", "property": "electric field gradients and quadrupole couplings", "method": {"name": "r²SCAN", "program": "dft", "known_error": "These runs use the DFT code's usual PAW data, as the ground state did."}, "notes": ["The gradients are for atoms at rest. Vzz is the tensor's principal value of largest size. A coupling is the size of eQVzz/h, for the isotope's tabulated quadrupole moment Q (Stone, IAEA, INDC(NDS)-0833, 2021). A site's number counts its element's sites in the structure's order.", "Spin–orbit coupling is left out, which can move the gradients at and beside Au. In our tests it moved some heavy elements' by next to nothing, and Bi's in Bi₂Se₃ by over half.", "The gradients are those of the magnetic state, whose order, uneven filling of the orbitals or slight distortion can give a site a gradient or an asymmetry that the structure's symmetry forbids. Where it makes a site's atoms differ, the largest is given. An NQR line leaves out the hyperfine field of that order, which would split it.", "The remaining notes are on the crystal's structure and ground state.", "r²SCAN puts the magnetic metals Cr, Fe and Co too low in energy beside many of their compounds, so one that has been made can seem unstable, most of all where that element is among its competing phases.", "r²SCAN can give a metal moments that are too large, or that the real one lacks, and can choose the wrong order."], "caution": "Some of these results are doubtful; see the notes after them.", "structure": {"cell": {"a": 19.161, "b": 5.24, "c": 7.041, "beta": 109.35}, "sites": [["La", "4i", 0.0885, 0, 0.4603], ["La", "4i", 0.1675, 0, 1.0045], ["La", "4i", 0.2987, 0, 0.6654], ["La", "4i", 0.4788, 0, 0.1982], ["Co", "2a", 0, 0, 0], ["Au", "4i", 0.3294, 0, 0.2638]], "relaxed_in": "r²SCAN", "starting_structure": "a guess, made by putting other elements into a known structure and scaling its cell"}, "values": {"sites": {"La1": {"Vzz_1e21_V_per_m2": 4.91, "asymmetry": 0.98, "isotope": "139La", "quadrupole_coupling_size_MHz": 24.5, "highest_NQR_line_MHz": 4.7}, "La2": {"Vzz_1e21_V_per_m2": -11.1, "asymmetry": 0.15, "isotope": "139La", "quadrupole_coupling_size_MHz": 55.5, "highest_NQR_line_MHz": 11.9}, "La3": {"Vzz_1e21_V_per_m2": 10.4, "asymmetry": 0.59, "isotope": "139La", "quadrupole_coupling_size_MHz": 51.7, "highest_NQR_line_MHz": 10.7}, "La4": {"Vzz_1e21_V_per_m2": -6.31, "asymmetry": 0.79, "isotope": "139La", "quadrupole_coupling_size_MHz": 31.4, "highest_NQR_line_MHz": 6.28}, "Co": {"Vzz_1e21_V_per_m2": 0.65, "asymmetry": 0.41, "isotope": "59Co", "quadrupole_coupling_size_MHz": 6.61, "highest_NQR_line_MHz": 1.39}, "Au": {"Vzz_1e21_V_per_m2": 19.3, "asymmetry": 0.5, "Vzz_axis": "at 17° to its shortest bond (to La)", "isotope": "197Au", "quadrupole_coupling_size_MHz": 256, "highest_NQR_line_MHz": 133}}}, "ground_state": {"method": "r²SCAN", "program": "dft", "energy_above_hull_meV_per_atom": 44, "magnetic_order": "antiferromagnetic"}, "notes_on_the_results": {"notes": ["By Löwdin's projections in the DFT code, Au's d orbitals hold 9.51 electrons, and dxy + dx²−y² − (dxz + dyz)/2 − dz² is +0.01, with z along the axis of Vzz. These counts move charge from anions to cations, so they compare only between sites with like neighbours, and to about 0.03 electron. A positive imbalance makes Vzz more positive, but uneven p orbitals, which aren't counted, often outweigh it.", "The gradient at Au is less sure than the known error says. Those of linear gold(I) were 11 to 38% too small, and those of square-planar gold(III) up to 1.9 mm/s off, most of all where the measured one is near zero.", "At La1, La2, La3, La4 and Co, a coarser mesh of k-points may change the gradient by up to a quarter, or by 0.04 × 10²¹ V/m² where it is small.", "Where the asymmetry is near 1, Vzz's sign and axis say little."]}, "run_times": {"this_property": ["r²SCAN single point with electric field gradients (22 atoms, 288 k-points, spin-polarised): 11 min on 16 vCPUs (Intel Xeon).", "r²SCAN single point with electric field gradients on a coarser k-mesh as a check (22 atoms, 140 k-points, spin-polarised): 4.5 min on 16 vCPUs (Intel Xeon).", "r²SCAN single point (22 atoms, 168 k-points, spin-polarised): 5.9 min on 16 vCPUs (Intel Xeon).", "Together these used 5.8 vCPU-hours."]}}